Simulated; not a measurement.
{"formula": "Ca4Bi2O9", "space_group": "P-3c1", "property": "vacancy", "of": {"defect": "Ca vacancy", "site": ["Ca", "4d", "1/3", "2/3", 0.3075], "charge": 0}, "method": {"name": "r²SCAN supercell, relaxed in a fixed cell", "program": "dft", "known_error": "In 25 pure metals the vacancy's energy was 0.3 eV from the measured one on average and up to 1.1 eV off, and five vacancies other than O's in compounds with a gap were 0.2 to 1.1 eV too low; no alloy or metallic compound was checked, and of magnetic compounds only two oxides, whose O vacancies were 0.3 and 0.9 eV too high."}, "notes": ["It is in a supercell of 90 atoms that repeats every 10.0 Å.", "In the compound the chemical potential of Ca is at most its element's, and wherever it is lower, the vacancy costs less by as much.", "Only the neutral defect was calculated, though in a crystal with a gap a charged one may cost less.", "An element's sites are numbered in the order in which the structure lists them.", "The values leave out spin–orbit coupling.", "The remaining notes are on the crystal's structure and ground state.", "The gap in r²SCAN is typically 20 to 30% too narrow, by our tests."], "structure": {"cell": {"a": 5.753, "c": 15.122}, "sites": [["Ca", "4d", "1/3", "2/3", 0.0227], ["Ca", "4d", "1/3", "2/3", 0.3075], ["Bi", "4c", 0, 0, 0.1451], ["O", "6f", 0.2689, 0, 0.25], ["O", "12g", 0.0387, 0.3432, 0.9125]], "relaxed_in": "r²SCAN", "starting_structure": "a calculated one from the Alexandria database"}, "values": {"formation_energy_with_its_atom_put_in_its_element_eV": 9.82, "element_as": "fcc Ca (space group Fm-3m)", "change_of_net_moment_muB": 0.0}, "ground_state": {"method": "r²SCAN", "program": "dft", "energy_above_hull_meV_per_atom": 7, "magnetic_order": "none"}, "notes_on_the_results": {"notes": ["Of the sites that DFT relaxed, the cheapest is Ca2. With no atom moved, it would take 11.48 eV in a run without spin, and perhaps far less with spin.", "Relaxing moves the nearest atoms: 6 O by between 0.14 Å inwards and 0.20 Å outwards. That counts only the distance from the site, and the whole move is up to 1.84 Å. The distances that shorten by 0.4 Å or more, to under 3.6 Å, are 1 Ca–O from 4.04 to 2.39 Å, 1 O–O from 3.40 to 1.44 Å, 1 Ca–O from 4.64 to 3.42 Å, 1 Ca–O from 3.94 to 3.51 Å, 1 Bi–O from 4.50 to 3.13 Å, 1 O–O from 3.68 to 2.98 Å and 2 more, which may include new bonds.", "The crystal's gap in r²SCAN is 2.09 eV, and the vacancy leaves 2.0 electrons in it, about 0.6 eV above the valence band. Further filled levels lie up to about 0.3 eV above the valence band.", "A learned potential (PET-OMat) gave DFT its first guesses. It also pushed the atoms around this vacancy to look for other minima, and the lowest that it reached in that way led DFT to the form that counts. Such a search can miss a still lower one. Eight further starting structures for DFT had a new bond between two of the vacancy's anions. Those gave no clearly lower form. Also relaxed: Ca1 from a pushed guess, 0.12 eV higher (its largest move is O's 1.02 Å and its shortest new contact is O–O at 1.42 Å); Ca2 from a starting structure with bonded anions, 0.83 eV higher (its largest move is O's 1.86 Å, its shortest new contact is O–O at 1.39 Å and its highest filled level lies about 1.3 eV above the valence band); Ca2 from its first guess, 0.86 eV higher (its largest move is Ca's 0.18 Å); Ca1 from its first guess, 0.87 eV higher; Ca1 from a starting structure with bonded anions, 0.92 eV higher; Ca2 from a starting structure with bonded anions, 1.02 eV higher; Ca2 from a starting structure with bonded anions, 1.08 eV higher; Ca1 from a starting structure with bonded anions, 1.17 eV higher; Ca1 from a starting structure with bonded anions, 1.27 eV higher.", "The remaining notes are on the crystal's structure and ground state.", "The crystal lies 7 meV per atom above another structure of this formula, one built by analogy with a form of Ca₄Nb₂O₉, in space group P2_1/c."]}, "run_times": {"this_property": ["The learned potential PET-OMat, relaxations of a supercell with a vacancy (89 atoms, 2 defect positions): 85 s on 16 vCPUs (AMD EPYC).", "r²SCAN relaxation in a fixed cell, 15 runs (2×2×2 k-mesh): from 28 s (89 atoms, 5 steps) to 1.8 min (89 atoms, 15 steps) on 16 vCPUs (AMD EPYC), summing to 16 min.", "r²SCAN single point, 32 runs (89 atoms): from 18 s (2×2×2 k-mesh) to 99 s (2×2×2 k-mesh, spin-polarised) on 16 vCPUs (AMD EPYC), summing to 32 min.", "r²SCAN single point, 2 runs (30 atoms): 15 s (24 k-points) and 20 s (54 k-points) on 4 vCPUs (AMD EPYC).", "Together these used 13 vCPU-hours.", "Its runs, timed or not, include those on the perfect crystal, but not any shared ones behind its element's energy."]}}